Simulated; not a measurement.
{"formula": "Ni3P", "space_group": "Pnma", "property": "vacancy", "of": {"defect": "Ni vacancy", "site": ["Ni", "8d", 0.1737, 0.0598, 0.6172], "charge": 0}, "method": {"name": "r²SCAN supercell, relaxed in a fixed cell", "program": "dft", "known_error": "In 25 pure metals the vacancy's energy was 0.3 eV from the measured one on average and up to 1.1 eV off; no alloy or metallic compound was checked, and of magnetic compounds only two oxides, whose O vacancies were 0.3 and 0.9 eV too high."}, "notes": ["It is in a supercell of 96 atoms that repeats every 10.0 Å.", "An element's sites are numbered in the order in which the structure lists them."], "caution": "Some of these results are doubtful; see the notes after them.", "structure": {"cell": {"a": 6.137, "b": 6.606, "c": 4.28}, "sites": [["Ni", "4c", 0.0284, 0.25, 0.0947], ["Ni", "8d", 0.1737, 0.0598, 0.6172], ["P", "4c", 0.3789, 0.25, 0.9282]], "relaxed_in": "r²SCAN", "starting_structure": "a calculated one from the Alexandria database"}, "values": {"formation_energy_with_its_atom_put_in_its_element_eV": 0.69, "the_same_with_no_atom_moved_eV": 0.87, "element_as": "ferromagnetic fcc Ni (space group Fm-3m)", "change_of_net_moment_muB": 0.0}, "ground_state": {"method": "r²SCAN", "program": "dft", "energy_above_hull_meV_per_atom": 20, "magnetic_order": "none"}, "notes_on_the_results": {"notes": ["Of the sites that DFT relaxed, the cheapest is Ni2.", "Relaxing moves the nearest atoms: 3 P by 0.06 Å inwards on average; 5 Ni by 0.11 Å inwards on average.", "A learned potential (PET-OMat) gave DFT its first guesses, and found no other low minimum by pushing the atoms around this vacancy. Also relaxed: Ni1, 0.09 eV higher (its largest move is P's 0.05 Å).", "The crystal lies above a mixture that has elemental Ni, so Ni's chemical potential in it may be above the element's, which would raise the energy by as much.", "The remaining notes are on the crystal's structure and ground state.", "The crystal lies 20 meV per atom above another structure of this formula, a measured one (COD 9011823) in space group I-4."]}, "run_times": {"this_property": ["The learned potential PET-OMat, relaxations of a supercell with a vacancy (95 atoms, 2 defect positions): 47 s on 16 vCPUs (AMD EPYC).", "r²SCAN relaxation in a fixed cell, 3 runs (16 k-points, 4 steps): from 97 s to 2.3 min (both of those: 95 atoms) on 16 vCPUs (AMD EPYC), summing to 6.1 min.", "r²SCAN single point, 9 runs: from 32 s (16 atoms, 864 k-points) to 13 min (95 atoms, 144 k-points) on 16 vCPUs (AMD EPYC), summing to 36 min.", "r²SCAN single point (16 atoms, 96 k-points): 19 s on 4 vCPUs (AMD EPYC).", "Together these used 12 vCPU-hours.", "Its runs, timed or not, include those on the perfect crystal, but not any shared ones behind its element's energy."]}}